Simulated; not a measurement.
{"formula": "AgAu2O4", "space_group": "I4_1/a", "property": "Bader charges", "method": {"name": "r²SCAN, with Bader's analysis of the density", "program": "our DFT code", "known_error": "In our tests on over 100 crystals, our DFT code's and VASP's mean charges of an element differed by 0.01 e in the median, and by about 0.3 e at most, in perchlorates, where our DFT code's match a calculation with all the electrons."}, "notes": ["A Bader charge is not an oxidation state: in a salt it's usually smaller, and in an alloy it also counts how the atoms share the space.", "Our own script averages the atoms' charges, and gives any maximum of the density on a bond between two like atoms of a non-metal or metalloid to those atoms.", "The values leave out spin–orbit coupling.", "The remaining notes are on the crystal's structure and ground state.", "r²SCAN can choose the wrong magnetic order, or give one to a crystal that really has none."], "caution": "The crystal's structure or ground state is in some doubt; see the notes after the results.", "structure": {"origin_choice": 2, "cell": {"a": 5.854, "c": 10.6}, "sites": [["Ag", "4a", 0, 0.25, 0.125], ["Au", "8d", 0, 0, 0.5], ["O", "16f", 0.1891, 0.0405, 0.344]], "relaxed_in": "r²SCAN", "starting_structure": "a calculated one from the Open Quantum Materials Database"}, "values": {"mean_charges_e": {"Ag": 1.05, "Au": 1.16, "O": -0.84}, "mean_basin_volumes_Å3": {"Ag": 15.7, "Au": 15.2, "O": 11.2}}, "ground_state": {"method": "r²SCAN", "program": "our DFT code", "energy_above_hull_meV_per_atom": 0, "magnetic_order": "ferromagnetic"}, "notes_on_the_results": {"notes": ["The remaining notes are on the crystal's structure and ground state.", "Without a U, the gap in r²SCAN of a compound with moments on an open d shell can be several times too narrow."]}, "run_times": {"this_property": ["Our DFT code, r²SCAN single point with Bader charges (14 atoms, 256 k-points, spin-polarised): 19 s on 16 vCPUs (AMD EPYC)."]}}